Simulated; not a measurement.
{"title": "Br* + H* → HBr(g), at the two atoms of the upper terrace's last dimer (Ge–Br and Ge–H) on Si(001)-2×1 with rebonded SB steps", "sort": "recombinative desorption", "process": "epitaxy on Si from the vapour, or its doping, pretreatment or contamination", "equation": "Br* + H* → HBr(g)", "surface": "Si(001)-2×1 with rebonded SB steps: a strip of the top layer, three dimers long, that repeats every eight surface spacings. The steps cross its dimer rows, and the lower terrace's first atoms are bonded to their edges. It is clean but for the reacting site. The site is the two atoms of the upper terrace's last dimer (Ge and Ge), of which the first bears Br and the second H. In the equation, * marks a group on the surface.", "series": [{"series": "recombinative desorption, as the reaction changes (crystal: Si; face: (001)-2×1 with rebonded SB steps; cover of the other sites: none; site: the two atoms of the upper terrace's last dimer; site's atoms: Ge and Ge)", "what_changes": "the reaction", "here": "Br* + H* → HBr(g), at the two atoms of the upper terrace's last dimer (Ge–Br and Ge–H)"}, {"series": "recombinative desorption, as the site changes (reaction: Br* + H* → HBr(g); crystal: Si; face: (001)-2×1 with rebonded SB steps; cover of the other sites: none; site's atoms: Ge and Ge)", "what_changes": "the site", "here": "at the two atoms of the upper terrace's last dimer (Ge–Br and Ge–H)"}, {"series": "recombinative desorption, as the site's atoms change (reaction: Br* + H* → HBr(g); crystal: Si; face: (001)-2×1 with rebonded SB steps; cover of the other sites: none; site: the two atoms of the upper terrace's last dimer)", "what_changes": "the site's atoms", "here": "at the two atoms of the upper terrace's last dimer (Ge–Br and Ge–H)"}, {"series": "recombinative desorption, as the cover of the other sites changes (reaction: Br* + H* → HBr(g); crystal: Si; face: (001)-2×1 with rebonded SB steps; at the two atoms of the upper terrace's last dimer (Ge–Br and Ge–H))", "what_changes": "the cover of the other sites", "here": "none"}], "method": {"slab": "The slab has 7 atomic layers, and was built at the bulk's r²SCAN+rVV10 lattice constants. Its lowest two layers are held, as is the underside's ending of H. The top's reconstruction and cover were chosen, and weren't tested against others. For this record DFT relaxed all but the 128 held atoms of the slab's 270 (Ge₂Si₂₀₂H₆₅Br), in a periodic cell of 15.37 by 30.75 Å at 90° (4.73 nm²) that is 25 Å high.", "dft": "Plane-wave PAW DFT in our DFT code, with a cutoff of 510 eV (around which the plane waves fade out), the single k-point (0.25, 0.25), Gaussian smearing of 0.02 eV and a dipole correction. Each gas is one molecule in a box, at the same cutoff. Structures were converged on r²SCAN+rVV10's own forces, to 0.03 eV/Å unless a doubt says otherwise, by our optimiser, in which a learned potential only chooses the next point. Each energy is then a single point with a search for lower electronic states, magnetic ones included. The values in HSE06-D3(BJ), rev-vdW-DF2 and RPBE are such single points on r²SCAN+rVV10's structures, and not those methods' own minima or saddles. RPBE has no dispersion term, so can put a state that dispersion binds, as it does a large adsorbed molecule, far too high.", "search": "Paths were searched with the potential PET-MAD (PET-MAD-S 1.6, learned from r²SCAN without spin), with D3(BJ) added. From 3 choices of reacting atoms it relaxed 218 poses with the bonds half made, tried to climb from 6 of them to saddles, and drove the bonds from 20 other starts, and found 22 paths, repeats included. 2 of the lowest paths were then tried in DFT. The record gives one that runs downhill from the gas if there is one, and otherwise the lowest, preferring those without side reactions. A lower path, or another reaction altogether, may exist.", "zero_point_terms": "They are harmonic, from the vibrations of 8 atoms at and around the reacting bonds, with all the others held. Each is for r²SCAN+rVV10's own states, and needn't suit a method whose value is between others.", "warnings": "The optimiser's points go through the program's interface for dynamics, which can warn of a trajectory's energy whenever the search jumps to an unrelated structure. A real change of electronic state at a given structure shows against its single point, and is then listed as a doubt."}, "known_errors": ["This sort of step missed our check against measurements. Against 6 measured barriers to the desorption of H₂ from Si, Ge and diamond, and of HCl and HBr from Ge, with zero-point terms added and the lowest of our mechanisms for each, r²SCAN+rVV10 was off by 0.33 eV on average (15% of their mean size), and too high in 4. On the same structures the error was 0.34 eV (15%) in HSE06-D3(BJ), 0.43 eV (19%) in rev-vdW-DF2, 0.49 eV (21%) in RPBE. Of 8 differences over 0.3 eV between those cases, r²SCAN+rVV10 had the right sign in 8, and was off by 0.63 eV (39%) on average. Most of the references rest on desorption peaks with an assumed prefactor, and are uncertain by about 15%. The largest misses, on diamond, are each for one mechanism. ", "In 94 random steps of this kind, a second search with two to four times the tries found a path more than 0.1 eV lower, or one with no barrier, in 6, where barriers averaged 1.0 eV. Six slower ones hadn't ended, and neither search can find a mechanism that wasn't among its routes.", "On our structures, mostly of non-metals, VASP's single points repeated 133 of r²SCAN+rVV10's barriers to 0.008 eV on average (1% of their mean size), and 159 reaction energies to 0.012 eV (1%). A finer k-mesh moved such values by under 0.01 eV on average (under 1%), and by 0.17 eV at most.", "Energies are electronic ones, extrapolated to no smearing, with no zero-point, thermal or entropy terms and no spin–orbit coupling. They hold for this slab and coverage, and the slab's size wasn't varied for this case."], "doubts": ["Some of these results are doubtful; see the notes after them."], "reacting_bonds": {"site_and_mechanism": "the two groups join and leave", "bonds_to_form": ["Br270–H269"], "bonds_to_break": ["Ge4–H269"], "pairs_that_the_search_drew_together": ["Ge3–H269"], "bonds_free_to_break_or_stay": ["Ge3–Br270"]}, "outcome": "No saddle was found. The atoms were dragged into the product's bonding, and fell out of it when they were let go. So as far as it was followed, the step needs only the rise to the products apart. The rest of the way to the gas wasn't calculated.", "values": [{"quantity": "rise with no saddle", "definition": "The energy of the products apart less that of the surface before the step. r²SCAN+rVV10 found no saddle on the way. The other methods didn't test for one.", "eV": {"r²SCAN+rVV10": 2.12, "HSE06-D3(BJ)": 2.1, "rev-vdW-DF2": 1.78, "RPBE": 1.48}, "agreement": "The slab's 3 methods with dispersion span 0.34 eV, or 16% of r²SCAN+rVV10's value.", "zero_point_term_to_add_eV": {"r²SCAN+rVV10": -0.07}}, {"quantity": "reaction energy", "definition": "The energy of the products apart less that of the surface before the step. It's negative where the step releases energy. The surface after is the lowest of 3 relaxed forms.", "eV": {"r²SCAN+rVV10": 2.12, "HSE06-D3(BJ)": 2.1, "rev-vdW-DF2": 1.78, "RPBE": 1.48}, "agreement": "The slab's 3 methods with dispersion agree on the sign, and span 0.34 eV, or 16% of r²SCAN+rVV10's value. RPBE, without dispersion, has the same sign as r²SCAN+rVV10.", "zero_point_term_to_add_eV": {"r²SCAN+rVV10": -0.07}}], "notes": ["HSE06-D3(BJ)'s values are less sure, since the program warned of the surface before the step and the surface after the step (dispersion reference change)."], "states": {"about": "All of these are r²SCAN+rVV10's, unless a key names another method. An atom's number is its place in the cell, and a bonded neighbour is any atom within about 1.3 times the sum of the covalent radii, which at a saddle can be a mere contact. Energies count from the surface before the step, with any arriving gas far away. Stiff vibrations are the harmonic ones above 1300 cm⁻¹, of the atoms around the reacting bonds alone. Bader's charges are left out where their basins were doubtful, and on a slab with covalent bonds between like atoms, where their signs can mislead. Löwdin's are on another scale, and are too positive by the electrons that their orbitals miss, as their mean shows. Atoms' moments are Hirshfeld's. A slab's gap and edges are those of the whole thin slab at its k-points, surface states and underside included, so they aren't the material's own. Those points omit Γ, so they can overstate even the slab's gap, and serve only to compare states. Where a molecule has no bound empty level, its LUMO is a state of its box. The dipole is the whole cell's, and is positive where its positive end is on top.", "in_order": [{"state": "the surface before the step", "is": "a minimum", "energy_eV": 0.0, "lengths_Å": {"Br270–H269": 3.89, "Ge4–H269": 1.54, "Ge3–H269": 3.33, "Ge3–Br270": 2.34}, "stiff_vibrations_per_cm": [2068], "bonded_neighbours_Å": {"Ge3": "Br270 2.34, Si27 2.48, Si31 2.51, Ge4 2.52", "Ge4": "H269 1.54, Si28 2.46, Si32 2.48, Ge3 2.52", "H269": "Ge4 1.54", "Br270": "Ge3 2.34"}, "loewdin_charges_e": {"Ge3": 0.21, "Ge4": 0.07, "H269": 0.0, "Br270": -0.21, "mean of all atoms": 0.04}, "gap_eV": {"r²SCAN+rVV10": 0.39, "HSE06-D3(BJ)": 0.67}, "band_edges_from_the_vacuum_eV": {"r²SCAN+rVV10": {"highest_filled": -5.12, "lowest_empty": -4.72}, "HSE06-D3(BJ)": {"highest_filled": -5.22, "lowest_empty": -4.55}}, "dipole_e_Å": -0.56}, {"state": "the path's start", "is": "a minimum", "energy_eV": 0.0, "lengths_Å": {"Br270–H269": 3.89, "Ge4–H269": 1.54, "Ge3–H269": 3.31, "Ge3–Br270": 2.34}}, {"state": "the path's end", "is": "no minimum, but the point to which the atoms were dragged", "energy_eV": 2.11, "lengths_Å": {"Br270–H269": 1.42, "Ge4–H269": 3.31, "Ge3–H269": 3.83, "Ge3–Br270": 4.15}}, {"state": "the surface after the step", "is": "a minimum", "bonded_neighbours_Å": {"Ge3": "Ge4 2.53, Si27 2.56, Si31 2.57", "Ge4": "Si28 2.42, Si32 2.52, Si59 2.96, Ge3 2.53"}, "loewdin_charges_e": {"Ge3": -0.1, "Ge4": 0.15, "mean of all atoms": 0.04}, "moments_muB": {"cell": 0.0, "Si8": -0.2, "Si7": 0.16}, "gap_eV": {"r²SCAN+rVV10": 0.37, "HSE06-D3(BJ)": 0.64}, "band_edges_from_the_vacuum_eV": {"r²SCAN+rVV10": {"highest_filled": -5.04, "lowest_empty": -4.67}, "HSE06-D3(BJ)": {"highest_filled": -5.14, "lowest_empty": -4.5}}, "dipole_e_Å": -0.35}, {"state": "the leaving gas", "is": "a molecule of HBr", "lengths_Å": {"Br270–H269": 1.42}, "stiff_vibrations_per_cm": [2638], "bonded_neighbours_Å": {"H269": "Br270 1.42", "Br270": "H269 1.42"}, "loewdin_charges_e": {"H269": 0.22, "Br270": -0.14, "mean of all atoms": 0.04}, "homo_lumo_gap_eV": {"r²SCAN+rVV10": 6.8, "HSE06-D3(BJ)": 7.31}}]}, "structures": {"about": "Positions in Å of the reacting groups and the atoms that hold them, with the vacuum along +z. The slab is periodic in its plane, so two bonded atoms may be printed a cell apart. The minima and saddles are r²SCAN+rVV10's.", "the path's start": "Ge3 8.38 15.02 14.93; Ge4 10.90 14.97 14.97; Si27 7.73 13.09 13.52; Si28 11.46 13.01 13.59; Si31 7.78 17.18 13.80; Si32 11.44 17.11 13.83; Si59 9.63 13.38 12.17; H269 11.33 15.00 16.44; Br270 7.50 15.04 17.10", "the surface after the step": "Ge3 8.21 14.98 15.32; Ge4 10.62 14.96 14.55; Si27 7.71 13.14 13.61; Si28 11.51 12.93 13.60; Si31 7.77 17.05 13.85; Si32 11.42 17.22 13.78; Si59 9.59 13.42 12.24"}, "notes_on_the_results": {"doubts": ["Each slab's structure was made without spin, and wasn't made again where a single point found a lower state, to keep the steps buckled. ", "The single point of the path's start has a force of 0.10 eV/Å, where the run that made its structure had 0.02. That run had no spin, and the single point has moments.", "The single point of the surface after the step has a force of 0.13 eV/Å, where the run that made its structure had 0.02. That run had no spin, and the single point has moments."]}, "run_times": ["relaxations with the learned potential PET-MAD and D3(BJ) (270 atoms): 108 s on 8 vCPUs (Intel Xeon).", "r²SCAN+rVV10 relaxation in our DFT code, with the learned potential PET-MAD choosing the steps, 6 runs (268 to 270 atoms): 214 to 1,294 s each on 16 vCPUs (AMD EPYC, Intel Xeon).", "a run of our DFT code that needed more memory, 11 runs (268 to 270 atoms): 159 to 1,136 s each on 16 vCPUs (AMD EPYC, Intel Xeon).", "r²SCAN+rVV10 single point in our DFT code, with a search for lower electronic states, 9 runs (268 to 270 atoms): 1,198 to 8,802 s each on 32 vCPUs (AMD EPYC, AMD EPYC 9755, Intel Xeon).", "search for the step's paths with the learned potential PET-MAD and D3(BJ) (270 atoms): 6,280 s on 16 vCPUs (AMD EPYC).", "r²SCAN+rVV10 search for saddles and their ends in our DFT code, with the learned potential PET-MAD choosing the steps (270 atoms): 12,665 s on 16 vCPUs (Intel Xeon).", "r²SCAN+rVV10 relaxation of a molecule in our DFT code, with the learned potential PET-MAD choosing the steps (2 atoms): 19 s on 8 vCPUs (AMD EPYC).", "r²SCAN+rVV10 single point of a molecule in our DFT code, with a search for lower electronic states (2 atoms): 20 s on 8 vCPUs (AMD EPYC).", "rev-vdW-DF2 single point of a molecule in our DFT code, with a search for lower electronic states (2 atoms): 43 s on 8 vCPUs (Intel Xeon).", "RPBE single point of a molecule in our DFT code, with a search for lower electronic states (2 atoms): 14 s on 8 vCPUs (Intel Xeon).", "HSE06-D3(BJ) single point of a molecule in our DFT code, with a search for lower electronic states (2 atoms): 16 s on 8 vCPUs (AMD EPYC).", "rev-vdW-DF2 single point in our DFT code, with a search for lower electronic states, 2 runs (268 to 270 atoms): 424 to 875 s each on 32 vCPUs (Intel Xeon).", "RPBE single point in our DFT code, with a search for lower electronic states, 2 runs (268 to 270 atoms): 1,250 to 1,521 s each on 16 vCPUs (Intel Xeon).", "HSE06-D3(BJ) single point in our DFT code, with a search for lower electronic states, 2 runs (268 to 270 atoms): 73 to 94 s each on one H100.", "r²SCAN+rVV10 force constants by finite differences in our DFT code, 2 runs (268 to 270 atoms): 1,413 to 1,523 s each on 16 vCPUs (AMD EPYC).", "r²SCAN+rVV10 force constants by finite differences in our DFT code (2 atoms): 25 s on 8 vCPUs (AMD EPYC)."]}